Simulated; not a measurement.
{"formula": "WFe4Pd", "space_group": "F-43m", "property": "Bader charges", "method": {"name": "r²SCAN, with Bader's analysis of the density", "program": "our DFT code", "known_error": "In our tests on over 100 crystals, our DFT code's and VASP's mean charges of an element differed by 0.01 e in the median, and by about 0.3 e at most, in perchlorates, where our DFT code's match a calculation with all the electrons."}, "notes": ["A Bader charge is not an oxidation state: in a salt it's usually smaller, and in an alloy it also counts how the atoms share the space.", "Our own script averages the atoms' charges, and gives any maximum of the density on a bond between two like atoms of a non-metal or metalloid to those atoms.", "Electrons between the atoms, as in an electride, count as an atom's unless the density has a maximum there.", "The values leave out spin–orbit coupling.", "The remaining notes are on the crystal's structure and ground state.", "r²SCAN puts the magnetic metals Cr, Fe and Co too low in energy beside many of their compounds, so one that has been made can seem unstable, most of all where that element is among its competing phases.", "The magnetic orders were compared without spin–orbit coupling, which is strong on W, and can change which is lowest.", "r²SCAN can give a metal moments that are too large, or that the real one lacks, and can choose the wrong order."], "values": {"mean_charges_e": {"W": 0.52, "Fe": 0.02, "Pd": -0.6}, "mean_basin_volumes_Å3": {"W": 16.0, "Fe": 10.9, "Pd": 16.2}}, "structure": {"cell": {"a": 6.727}, "sites": [["W", "4a", 0, 0, 0], ["Fe", "16e", 0.6259, 0.6259, 0.6259], ["Pd", "4c", 0.25, 0.25, 0.25]], "relaxed_in": "r²SCAN", "starting_structure": "a calculated one from the Alexandria database"}, "ground_state": {"method": "r²SCAN", "program": "our DFT code", "energy_above_hull_meV_per_atom": 158, "magnetic_order": "ferrimagnetic"}, "run_times": {"this_property": ["Our DFT code, r²SCAN single point with Bader charges (6 atoms, 11×11×11 k-mesh, spin-polarised): 68 s on 4 vCPUs (AMD EPYC)."]}}